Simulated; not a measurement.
{"formula": "InSe3", "space_group": "P1", "property": "spin–orbit splittings at the band edges", "method": {"name": "r²SCAN with spin–orbit coupling", "program": "dft", "known_error": "In our tests on 11 semiconductors with no atom heavier than tellurium, r²SCAN's split-off energies were typically 5% under the measured ones (in Carrier and Wei, arXiv:cond-mat/0403409), while its gaps are usually too narrow, and its spin splittings have had only one test against measurement (Sakano et al., arXiv:1205.3005)."}, "notes": ["The bands, and so the gap, were made self-consistent with spin–orbit coupling, with no atom moved.", "Coordinates of k are in the reciprocal axes of the conventional cell.", "The remaining notes are on the crystal's structure and ground state.", "The gap in r²SCAN+rVV10 is typically 20 to 30% too narrow, by our tests."], "values": {"r²SCAN_gap_without_the_coupling_eV": 1.25, "r²SCAN_gap_with_the_coupling_eV": 1.19, "valence_top_at": "near k = (0.45, −0.3, 0.09)", "conduction_bottom_at": "near k = (0.25, −0.27, 0.02)", "valence_spin_splitting_meV": 71, "conduction_spin_splitting_meV": 30}, "structure": {"cell": {"a": 5.787, "b": 5.901, "c": 7.24, "alpha": 90.81, "beta": 93.73, "gamma": 104.61}, "sites": [["In", "1a", 0, 0, 0], ["In", "1a", 0.3507, 0.5969, 0.7395], ["Se", "1a", 0.0076, 0.5737, 0.946], ["Se", "1a", 0.4418, 0.2486, 0.9502], ["Se", "1a", 0.4413, 0.521, 0.4055], ["Se", "1a", 0.6388, 0.0351, 0.7521], ["Se", "1a", 0.8409, 0.7524, 0.4572], ["Se", "1a", 0.8791, 0.1167, 0.316]], "relaxed_in": "r²SCAN+rVV10", "starting_structure": "a calculated one from the Alexandria database"}, "ground_state": {"method": "r²SCAN+rVV10", "program": "dft", "energy_above_hull_meV_per_atom": 118, "magnetic_order": "none"}, "notes_on_the_results": {"notes": ["Without the coupling, neither edge is a threefold level that lies clear of the other bands, so no split-off energy is given.", "Spins at the valence edge: the band's two branches lie 71 meV apart, with their spins roughly along [3 3 1]. The edge is a valley away from the k-points at which time reversal makes them meet, so it has no linear coefficient. Of such points the band comes nearest to the edge at the zone-boundary point k = (0.5, −0.5, 0), 107 meV lower, near which its branches part by 2αk, with α of 0.18 eV Å roughly along [0 1 0] and 0.10 across it.", "Spins at the conduction edge: the band's two branches lie 30 meV apart, with their spins roughly along [3 1 0]. The edge is a valley away from the k-points at which time reversal makes them meet, so it has no linear coefficient. Of such points the band comes nearest to the edge at the zone-boundary point k = (0, 0.5, 0), 281 meV higher, near which its branches part by 2αk, with α of 0.13 eV Å roughly along [1 −3 −1], under 0.05 roughly along [1 2 −3], and next to nothing at right angles to both.", "The remaining notes are on the crystal's structure and ground state.", "Another structure of this formula, one from Alexandria in space group P1 too but with its atoms arranged differently, lies 56 meV per atom below the crystal."]}, "run_times": {"this_property": ["r²SCAN single point (8 atoms, 48 k-points): 14 s on 4 vCPUs (AMD EPYC).", "r²SCAN single point (8 atoms, 180 k-points): 17 s on 16 vCPUs (AMD EPYC).", "r²SCAN single point with band energies (8 atoms, 48 k-points, bands at 156 k-points): 17 s on 16 vCPUs (AMD EPYC).", "r²SCAN single point with band energies, 2 runs (8 atoms, 48 k-points): 16 s (bands at 15 k-points) and 21 s (bands at 31 k-points) on 4 vCPUs (AMD EPYC).", "r²SCAN+SOC single point with band energies (8 atoms, 48 k-points, with a search for the band edges over many further k-points): 44 s on 16 vCPUs (AMD EPYC).", "Together these used 24 vCPU-minutes."]}}